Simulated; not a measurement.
{"material": "amorphous SiO₂/largely crystalline HfO₂ with an oxide layer of 50% Dy and 50% Ra, at 3.6×10¹⁴ cations/cm²", "family": "thinner and thicker dipole layers between amorphous silica and largely crystalline hafnia", "design": {"dopant": "Ra", "codopant": "Dy", "share": 50, "cations": 4}, "added_cations_1e14_per_cm2": {"Dy": 1.81, "Ra": 1.81}, "method": "Learned potentials made this structure. NEP89 quenched the two films, and PET-MAD relaxed them, and then, with every mass set to 25 u, melted the middle of the stack at 5000 K, held it at 3200 K for 4.5 ps, cooled it to 1400 K in 9 ps and then to 100 K, and relaxed it. r²SCAN in our DFT code at 500 eV (PAW, Γ point, dipole correction) then relaxed it for up to 12 steps, towards 0.12 eV/Å. Atoms tagged 0 stayed where the potentials put them, and those tagged 2 moved as one body. The undoped stacks' and crystalline oxides' values were calculated beforehand in our DFT code, with the same PAW files. A threshold shift is the vacuum step of a blank, which is the same stack with a layer of HfO₂, less this stack's. The learned potential is poor for open 4f shells, so it melted Y in place of Dy, and only the DFT relaxation tells the two apart. There Dy is trivalent, with its 4f electrons held in the core, so their levels are left out of the gap. The blank's layer has as many cations as this one. What HSE06 adds to the blank is taken from a blank with eight. No cell was tested for whether bonds still join the silica to the hafnia.", "check_against_measurements": "At this dose the method failed its check. With La, Al and Y, mean shifts from the blank were 0.165 V off, where predicting no shift gives 0.166, though the three came out in the measured order. From the stack with no layer, which wasn't the check's zero, they were 0.05 V off. The measured values were interpolated or scaled from other doses, and the other elements and quantities are unchecked at this one. Measured with Dy alone, in other stacks: about −0.25 V from a 1 nm cap, of which an unknown share reached the interface (Van Elshocht et al., Journal of Vacuum Science and Technology B 27, 209, 2009). No measured shift was compared for Ra.", "limits": "There is no silicon channel, gate metal or fixed charge, and the layer was put at the interface by hand. The potentials have no explicit long-range electrostatics. PET-MAD's energies favour large dipoles more than r²SCAN's do, so it probably exaggerates differences between layers. The slab's free faces can set its gap. The melt's height is fixed by an assumed volume for each oxide, which the added thickness mostly repeats.", "note": "This is one small glass. Its step scatters from glass to glass by 0.6 to 1.2 V, depending on the layer, so only the mean of many is a prediction. A state's shares are as our DFT code divides it among the atoms, and another division would give other shares.", "caution": "Some of these results are doubtful; see the notes after them.", "zero_of_the_shifts": "The blank only adds HfO₂ to HfO₂, which should shift nothing, yet its vacuum step lies 0.21 ± 0.05 V from that of the stack with no layer, for an unknown cause. So the zero of these shifts is unsure by about that much, and those from the blank were mostly more negative than the measured ones.", "threshold_shift_of_all_cells_V": {"mean": -0.518, "standard_error": 0.079, "cells": 128, "mean_from_the_stack_with_no_layer": -0.305}, "r2SCAN": {"vacuum_step_hafnia_less_silica_eV": -1.727, "slab_gap_eV": 4.069, "highest_filled_state_shares": {"O": 0.95, "Si": 0.05, "Hf": 0.0, "Ra": 0.0, "Dy": 0.0}, "lowest_empty_state_shares": {"O": 0.39, "Si": 0.0, "Hf": 0.61, "Ra": 0.0, "Dy": 0.0}, "threshold_shift_V": 0.33, "largest_force_left_eV_per_angstrom": 0.079, "dopants": {"Dy": {"effective_coordination_number": 5.7, "oxygen_bond_angstrom": 2.262, "share_of_its_oxygens_on_Si": 0.3, "share_of_its_oxygens_on_Hf": 0.7}, "Ra": {"effective_coordination_number": 5.66, "oxygen_bond_angstrom": 2.818, "share_of_its_oxygens_on_Si": 0.5, "share_of_its_oxygens_on_Hf": 0.71}}, "Si_O_Si_bridges": 46, "oxygens_on_one_Si": 5, "O_O_bonds": 0}, "structure_from_the_learned_potentials": {"cell_angstrom": [10.5, 10.5, 28.0], "elements": "O Si Si Si O O O Si O O O Si Si O Si O Si Si Si O Si O O Si O O O Si Si O O O O O Si O O Si O O Si O O O O Si O O Si O O O O Si O Si O O O Si Si O O Si O O O O O O O O O O O O O O O Hf O O O Hf O O O Hf O O Hf O Hf O O O O Hf O O O Hf O O Hf O O Hf Hf Hf O O O Hf O Hf O O O O O Hf Hf Hf Hf O O O Hf Hf O O Hf O O O Hf Hf Hf O Hf O O O Ra O Ra Dy O O Dy O O", "tags": "001111000001101110010001101001100011101001111100110101001111100011011110122121111112121212212111211222211221211221212212121221111222122211212221111111111", "positions_angstrom": [[3.377, 3.662, 5.82], [4.443, 4.417, 6.804], [7.166, 6.574, 8.981], [3.791, 8.676, 11.817], [7.291, 7.322, 12.164], [1.022, 6.046, 11.511], [4.053, 10.207, 8.269], [3.452, 9.07, 7.266], [10.32, 10.194, 5.634], [0.429, 7.787, 6.917], [9.6, 4.135, 7.132], [3.834, 10.193, 14.361], [4.684, 0.349, 9.638], [0.727, 4.237, 5.177], [4.442, 4.188, 12.4], [3.863, 1.737, 9.706], [0.83, 7.606, 11.171], [1.226, 7.245, 8.266], [0.24, 4.218, 8.25], [2.867, 4.714, 12.662], [5.361, 7.169, 6.749], [0.87, 9.965, 8.089], [9.397, 2.346, 5.143], [8.344, 8.188, 11.251], [0.628, 1.287, 9.999], [4.699, 8.564, 6.362], [8.638, 1.819, 11.017], [9.644, 3.925, 5.545], [10.428, 0.563, 8.764], [2.152, 8.355, 11.794], [8.956, 10.474, 9.208], [4.219, 6.012, 6.682], [7.773, 5.666, 7.776], [6.551, 6.678, 5.757], [1.286, 1.091, 13.679], [4.764, 3.79, 10.888], [10.185, 3.6, 9.653], [0.819, 9.331, 6.589], [4.583, 3.051, 13.484], [2.749, 7.837, 8.104], [1.814, 3.294, 6.023], [8.24, 7.572, 9.727], [0.277, 1.215, 12.433], [5.131, 0.448, 14.958], [4.669, 7.395, 11.338], [1.592, 4.536, 11.58], [6.019, 4.172, 6.412], [0.948, 5.666, 8.362], [7.906, 0.49, 10.336], [6.328, 0.629, 9.782], [9.992, 1.498, 7.511], [9.896, 8.05, 11.852], [1.41, 1.772, 5.613], [3.732, 3.33, 9.728], [2.364, 9.515, 6.138], [7.235, 5.285, 6.267], [3.138, 9.655, 15.769], [0.368, 3.583, 12.013], [0.657, 7.885, 9.628], [10.298, 2.307, 11.023], [5.998, 6.493, 11.61], [4.112, 3.984, 8.329], [5.928, 7.349, 8.276], [10.37, 1.303, 5.929], [6.488, 5.781, 10.233], [0.819, 0.061, 14.88], [1.483, 3.366, 7.621], [7.858, 9.722, 11.377], [4.204, 9.909, 10.877], [5.542, 5.377, 12.701], [2.32, 3.931, 10.267], [8.346, 4.826, 5.15], [10.209, 9.897, 17.175], [3.381, 5.379, 21.04], [10.38, 0.128, 21.036], [8.653, 1.811, 18.922], [6.88, 7.906, 20.849], [5.021, 4.002, 18.921], [3.366, 6.686, 17.27], [3.37, 8.018, 18.761], [5.174, 6.831, 19.215], [0.67, 2.066, 17.017], [1.826, 9.24, 18.253], [10.381, 3.905, 22.425], [8.544, 9.4, 18.956], [8.629, 2.611, 22.796], [1.673, 4.036, 19.144], [1.63, 1.242, 21.319], [5.189, 4.707, 15.672], [5.13, 7.864, 22.805], [3.381, 3.903, 22.422], [8.846, 1.754, 15.764], [5.132, 1.24, 21.319], [1.557, 6.838, 19.213], [8.796, 5.052, 15.342], [6.794, 6.894, 17.122], [3.379, 2.652, 20.836], [8.49, 0.48, 17.235], [5.082, 1.442, 19.162], [1.634, 5.051, 22.856], [3.38, 0.125, 21.033], [8.63, 6.497, 21.336], [1.63, 2.611, 22.79], [10.395, 7.05, 17.097], [1.596, 5.454, 17.646], [8.631, 10.308, 22.853], [10.381, 5.381, 21.044], [6.853, 8.254, 18.628], [10.38, 9.16, 22.432], [1.594, 0.254, 16.826], [1.423, 5.148, 15.596], [5.13, 2.61, 22.791], [10.373, 2.656, 20.838], [8.59, 5.808, 17.156], [5.131, 5.05, 22.855], [10.292, 8.345, 18.682], [10.372, 7.908, 20.85], [8.628, 7.865, 22.811], [2.827, 0.542, 13.393], [6.879, 2.654, 20.837], [3.381, 1.425, 17.107], [8.63, 1.244, 21.322], [6.664, 2.816, 18.771], [5.133, 6.492, 21.333], [6.882, 3.903, 22.424], [6.963, 9.701, 16.991], [4.913, 9.266, 18.374], [10.132, 4.428, 17.654], [5.145, 0.301, 17.015], [3.381, 9.159, 22.428], [6.882, 5.379, 21.041], [1.632, 10.306, 22.85], [0.118, 2.788, 18.791], [5.129, 10.306, 22.851], [1.628, 7.864, 22.803], [8.632, 5.052, 22.857], [5.176, 5.454, 17.469], [3.334, 2.732, 18.727], [6.881, 9.158, 22.431], [1.651, 1.432, 19.23], [1.631, 6.494, 21.333], [6.881, 0.126, 21.036], [3.378, 7.904, 20.848], [8.653, 6.846, 19.09], [0.985, 7.701, 14.701], [1.53, 2.54, 14.407], [6.955, 3.164, 14.491], [3.196, 3.834, 15.087], [3.201, 4.162, 17.253], [6.552, 1.752, 17.074], [10.298, 3.423, 15.481], [7.24, 4.431, 17.771], [4.159, 8.902, 13.388]]}, "structure_after_r2SCAN": {"cell_angstrom": [10.5, 10.5, 28.0], "elements": "O Si Si Si O O O Si O O O Si Si O Si O Si Si Si O Si O O Si O O O Si Si O O O O O Si O O Si O O Si O O O O Si O O Si O O O O Si O Si O O O Si Si O O Si O O O O O O O O O O O O O O O Hf O O O Hf O O O Hf O O Hf O Hf O O O O Hf O O O Hf O O Hf O O Hf Hf Hf O O O Hf O Hf O O O O O Hf Hf Hf Hf O O O Hf Hf O O Hf O O O Hf Hf Hf O Hf O O O Ra O Ra Dy O O Dy O O", "tags": "001111000001101110010001101001100011101001111100110101001111100011011110122121111112121212212111211222211221211221212212121221111222122211212221111111111", "positions_angstrom": [[3.377, 3.662, 5.82], [4.443, 4.417, 6.804], [7.154, 6.566, 8.984], [3.73, 8.673, 11.831], [7.258, 7.343, 12.163], [0.899, 6.033, 11.419], [4.053, 10.207, 8.269], [3.452, 9.07, 7.266], [10.32, 10.194, 5.634], [0.429, 7.787, 6.917], [9.6, 4.135, 7.132], [3.581, 10.212, 14.362], [4.654, 0.338, 9.648], [0.727, 4.237, 5.177], [4.353, 4.227, 12.39], [3.848, 1.734, 9.713], [0.782, 7.605, 11.143], [1.226, 7.245, 8.266], [0.24, 4.218, 8.25], [2.787, 4.813, 12.585], [5.361, 7.169, 6.749], [0.87, 9.965, 8.089], [9.397, 2.346, 5.143], [8.305, 8.201, 11.236], [0.607, 1.305, 9.997], [4.699, 8.564, 6.362], [8.57, 1.857, 10.907], [9.644, 3.925, 5.545], [10.428, 0.563, 8.764], [2.101, 8.319, 11.786], [8.956, 10.454, 9.194], [4.219, 6.012, 6.682], [7.773, 5.666, 7.776], [6.551, 6.678, 5.757], [1.056, 1.13, 13.662], [4.714, 3.812, 10.89], [10.152, 3.604, 9.631], [0.819, 9.331, 6.589], [4.347, 3.083, 13.474], [2.749, 7.837, 8.104], [1.814, 3.294, 6.023], [8.218, 7.58, 9.72], [0.071, 1.244, 12.401], [4.845, 0.505, 14.985], [4.638, 7.401, 11.382], [1.536, 4.556, 11.502], [6.019, 4.172, 6.412], [0.948, 5.666, 8.362], [7.881, 0.491, 10.291], [6.296, 0.596, 9.767], [9.992, 1.498, 7.511], [9.855, 8.061, 11.843], [1.41, 1.772, 5.613], [3.713, 3.327, 9.721], [2.364, 9.515, 6.138], [7.235, 5.285, 6.267], [2.829, 9.675, 15.733], [0.351, 3.576, 11.961], [0.63, 7.906, 9.604], [10.225, 2.322, 10.984], [5.967, 6.49, 11.627], [4.112, 3.984, 8.329], [5.928, 7.349, 8.276], [10.37, 1.303, 5.929], [6.468, 5.792, 10.243], [0.527, 0.115, 14.838], [1.483, 3.366, 7.621], [7.845, 9.741, 11.362], [4.15, 9.9, 10.879], [5.507, 5.359, 12.703], [2.286, 3.931, 10.214], [8.346, 4.826, 5.15], [9.902, 9.928, 17.128], [3.058, 5.502, 21.011], [10.056, 0.252, 21.008], [8.344, 1.896, 18.918], [6.556, 8.03, 20.821], [4.7, 4.078, 18.848], [3.051, 6.744, 17.254], [3.051, 8.093, 18.73], [4.862, 6.917, 19.192], [0.385, 2.126, 17.002], [1.518, 9.324, 18.242], [10.057, 4.028, 22.397], [8.247, 9.474, 18.944], [8.305, 2.735, 22.768], [1.352, 4.135, 19.09], [1.307, 1.365, 21.291], [4.867, 4.836, 15.63], [4.806, 7.987, 22.776], [3.058, 4.027, 22.394], [8.596, 1.767, 15.765], [4.808, 1.364, 21.291], [1.237, 6.921, 19.18], [8.542, 5.149, 15.295], [6.495, 6.97, 17.09], [3.055, 2.776, 20.807], [8.195, 0.54, 17.24], [4.765, 1.539, 19.14], [1.311, 5.175, 22.828], [3.057, 0.249, 21.005], [8.307, 6.62, 21.308], [1.306, 2.734, 22.761], [10.076, 7.102, 17.081], [1.291, 5.538, 17.575], [8.307, 10.431, 22.825], [10.058, 5.504, 21.015], [6.555, 8.318, 18.602], [10.056, 9.284, 22.403], [1.293, 0.294, 16.772], [1.11, 5.22, 15.528], [4.807, 2.734, 22.763], [10.049, 2.78, 20.81], [8.284, 5.864, 17.097], [4.807, 5.174, 22.826], [9.992, 8.412, 18.644], [10.048, 8.031, 20.822], [8.304, 7.988, 22.783], [2.582, 0.556, 13.381], [6.556, 2.778, 20.808], [3.064, 1.446, 17.109], [8.306, 1.368, 21.293], [6.35, 2.904, 18.738], [4.809, 6.616, 21.304], [6.558, 4.027, 22.396], [6.662, 9.756, 16.992], [4.599, 9.333, 18.364], [9.804, 4.476, 17.599], [4.847, 0.364, 17.03], [3.057, 9.283, 22.4], [6.559, 5.503, 21.013], [1.308, 10.43, 22.822], [-0.193, 2.872, 18.756], [4.806, 10.43, 22.822], [1.304, 7.988, 22.775], [8.309, 5.176, 22.829], [4.873, 5.549, 17.417], [3.005, 2.814, 18.677], [6.557, 9.282, 22.402], [1.333, 1.538, 19.225], [1.307, 6.617, 21.305], [6.558, 0.25, 21.008], [3.055, 8.028, 20.819], [8.325, 6.926, 19.07], [0.426, 7.813, 14.645], [1.286, 2.572, 14.406], [6.658, 3.138, 14.59], [2.91, 3.974, 14.998], [2.862, 4.196, 17.18], [6.263, 1.801, 17.075], [10.029, 3.478, 15.455], [6.931, 4.486, 17.708], [4.031, 8.962, 13.399]]}, "notes_on_the_results": {"known_limit": "Where our DFT code holds a lanthanide's 4f shell in the core, it uses pslibrary's PAW files with an added f projector. That projector was set by agreement with VASP, so a repeat in VASP isn't wholly independent. "}, "run_times": ["melt and quench of 2 cells with the learned potential PET-MAD, 64 runs (153 atoms): 2,595 to 5,361 s each on 4 vCPUs (AMD EPYC, Intel Xeon).", "r²SCAN relaxation in our DFT code, 128 runs (153 atoms): 208 to 2,687 s each on 16 vCPUs (AMD EPYC, Intel Xeon).", "HSE06 single point in our DFT code, 4 runs (153 atoms): 413 to 945 s each on 16 vCPUs (AMD EPYC, Intel Xeon)."]}